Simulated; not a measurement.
{"formula": "Fe2NiAl4", "space_group": "I4/mmm", "property": "orbital make-up of the electronic states", "method": {"name": "r²SCAN, with Löwdin's projections of the states", "program": "our DFT code", "known_error": "In our tests on 61 crystals, our DFT code and VASP agreed within 0.05 eV on a centre and 1 point on a share nine times in ten, but another choice of orbitals often changes a share by 10 to 60% of itself, and typically moves a centre by 0.1 eV, or by 0.3 for an early metal's d and 0.7 for a metal's p."}, "notes": ["Our DFT code projects the states on free atoms' orbitals, made orthogonal by Löwdin's method, and our own script averages over energy, so counts and shares are approximate.", "A shell's centre is the mean energy of the middle 80% of its filled states, over all its element's atoms, and its marks are the means around their 10% and 90% points. Its count includes its share of the bonds, so a formally empty shell has one too.", "Energies are from the Fermi level, and states are counted down to −12 eV, or −17 for Al 3p. A shell may have gaps between its marks, so its centre is a mean and needn't be a level. Weight in a distant band can pull a mark far out, and the centre too.", "Densities of states are of both spins, and are converged to about 5%, except beside narrow peaks and in dips. Those at the Fermi level are averaged over about 0.1 eV, so beside a steep edge they take in its tail.", "The rest of the states lies in shells that aren't named, such as most elements' outer s, or in no orbital, as between the atoms. Most metals' empty p shells aren't projected on, so their neighbours' counts and shares take in part of that weight.", "The remaining notes are on the crystal's structure and ground state.", "r²SCAN puts the magnetic metals Cr, Fe and Co too low in energy beside many of their compounds, so one that has been made can seem unstable, most of all where that element is among its competing phases.", "r²SCAN can give a metal moments that are too large, or that the real one lacks, and can choose the wrong order."], "values": {"filled_shells": {"Fe 3d": {"electrons_per_atom": 7.0, "centre_eV": -1.78, "lower_mark_eV": -3.7, "upper_mark_eV": -0.4}, "Ni 3d": {"electrons_per_atom": 9.0, "centre_eV": -1.94, "lower_mark_eV": -3.5, "upper_mark_eV": -0.6}, "Al 3p": {"electrons_per_atom": 2.3, "centre_eV": -3.53, "lower_mark_eV": -7.4, "upper_mark_eV": -0.7}}, "states_at_the_fermi_level_per_eV_per_atom": 0.26, "mean_states_per_eV_per_atom_in_ranges_from_the_fermi_level": {"−1.5 to 0 eV": 1.06, "−0.3 to 0 eV": 0.62, "0 to 0.3 eV": 0.12, "0 to 1.5 eV": 0.32}, "shares_at_the_fermi_level_percent": {"Fe 3d": 65, "Ni 3d": 17, "Al 3p": 11, "the rest": 7}, "states_at_the_fermi_level_per_eV_per_atom_of_its_element": {"Fe 3d": 0.58, "Ni 3d": 0.3, "Al 3p": 0.05}}, "structure": {"cell": {"a": 5.767, "c": 5.691}, "sites": [["Fe", "4c", 0, 0.5, 0], ["Ni", "2a", 0, 0, 0], ["Al", "8f", 0.25, 0.25, 0.25]], "relaxed_in": "r²SCAN", "starting_structure": "a calculated one from the Alexandria database"}, "ground_state": {"method": "r²SCAN", "program": "our DFT code", "energy_above_hull_meV_per_atom": 77, "magnetic_order": "antiferromagnetic"}, "notes_on_the_results": {"notes": ["Within 1.5 eV of the Fermi level the density of states, per eV and atom and averaged over about 0.1 eV, is highest (2.05) at −0.45 eV. It stays above half of that from −0.93 to −0.28 eV. Within 1.5 eV of the Fermi level it is lowest (0.098) at +0.20 eV."]}, "run_times": {"this_property": ["Our DFT code, r²SCAN single point with density of states (7 atoms, 9×9×9 k-mesh, 16×16×16 k-mesh for the density of states, spin-polarised): 43 s on 16 vCPUs (AMD EPYC)."]}}